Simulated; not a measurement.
{"formula": "C12H9ClN2O2Ru", "space_group": "P-1", "property": "refractive index and optical absorption", "method": {"name": "r²SCAN+rVV10 by independent particles, moved to HSE06's gap, without excitons, local fields, phonons or spin–orbit coupling", "program": "dft", "known_error": "In our tests on three crystals of molecules or rare-gas atoms the refractive index was 6 to 9% too high, partly because their relaxed cells are denser than the measured ones."}, "notes": ["If this gap lies between the filled and the empty d levels of Ru, excitations within that shell can absorb light far below it.", "The onsets rest on HSE06's gap, which is too narrow in such crystals, and leave out excitons, which lower a real edge and so take back much of that error, or reverse it. In our two tests, that gap lay 0.3 and 0.4 eV above the measured edge of absorption.", "Coordinates of k are in the reciprocal axes of the conventional cell.", "The remaining notes are on the crystal's structure and ground state.", "In a crystal of molecules, the gap in r²SCAN+rVV10 was typically 35 to 45% narrower than by G₀W₀ in our tests."], "structure": {"cell": {"a": 6.268, "b": 7.969, "c": 12.256, "alpha": 87.11, "beta": 82.21, "gamma": 78.3}, "sites": [["N", "2i", 0.0298, 0.0739, 0.1916], ["N", "2i", 0.3484, 0.9717, 0.7004], ["H", "2i", 0.0857, 0.5429, 0.6862], ["H", "2i", 0.1684, 0.0782, 0.4623], ["H", "2i", 0.251, 0.0315, 0.9073], ["H", "2i", 0.2597, 0.4846, 0.2042], ["H", "2i", 0.3088, -0.022, 0.0868], ["H", "2i", 0.2657, 0.3572, 0.4934], ["H", "2i", 0.3808, 0.5792, 0.6024], ["H", "2i", 0.4664, 0.2402, 0.0853], ["H", "2i", 0.4194, 0.8745, 0.3351], ["Ru", "2i", 0.1271, 0.1374, 0.8134], ["C", "2i", -0.0008, 0.3535, 0.2608], ["C", "2i", 0.0685, 0.7467, 0.0751], ["C", "2i", 0.0828, 0.7947, 0.7448], ["C", "2i", 0.1961, 0.3693, 0.1986], ["C", "2i", 0.2227, 0.088, 0.1341], ["C", "2i", 0.2914, 0.8209, 0.6838], ["C", "2i", 0.306, 0.2937, 0.8219], ["C", "2i", 0.3101, 0.2344, 0.1338], ["C", "2i", 0.3198, 0.1103, 0.4216], ["C", "2i", 0.3764, 0.2653, 0.4394], ["C", "2i", 0.4274, 0.7, 0.6138], ["C", "2i", 0.4611, 0.9957, 0.351], ["O", "2i", 0.1843, 0.68, 0.002], ["O", "2i", 0.4244, 0.3834, 0.8325], ["Cl", "2i", 0.0657, 0.7407, 0.3508]], "relaxed_in": "r²SCAN+rVV10", "starting_structure": "a measured one from the Crystallography Open Database"}, "values": {"refractive_index_at_long_wavelengths": 1.91, "electronic_permittivity": 3.64, "refractive_index_at_589_nm": 1.98, "refractive_index_at_589_nm_by_polarisation": {"at 38° from c": 1.66, "at 28° from b": 2.07, "at 30° from a": 2.19}, "birefringence_at_long_wavelengths": 0.456, "birefringence_at_589_nm": 0.531, "abbe_number": 16, "onset_of_direct_absorption_at_1_per_μm_eV": 3.55, "onset_above_band_gap_eV": 0.07, "onset_of_direct_absorption_at_10_per_μm_eV": 3.67, "direct_absorption_at_589_nm_per_μm": 0, "efficiency_of_an_ideal_solar_cell_0.5_μm_thick_by_direct_absorption_percent": 1.0}, "ground_state": {"method": "r²SCAN+rVV10", "program": "dft", "energy_above_hull_meV_per_atom": 224, "magnetic_order": "none"}, "notes_on_the_results": {"notes": ["Every transition is moved up by 0.95 eV, which makes the least direct gap 3.54 eV, as in HSE06. The band gap in HSE06 is 3.47 eV, and without phonons nothing is absorbed between the two.", "The transition across r²SCAN+rVV10's least direct gap, at a point near k = (0.39, 0.56, −0.11), is weak: its Kane energy 2|p|²/m is 0.05 eV, as a mean over polarisations. Several states lie at each end, and the Kane energy is summed over those at one end. The first transition at that point whose mean Kane energy is 1 eV or more lies 0.83 eV higher.", "Some polarisation reaches 1 per μm at 3.54 eV, and at 3.68 eV all of them do, a spread of 0.14 eV. The first polarisation lies at 28° from a and the last at 38° from c, 81° apart.", "Up to 11 eV, the mean ε₂, smoothed by 0.1 eV, has 6 peaks, of which the lowest in energy and the most prominent are 1.2 at 3.7 eV, 5.5 at 4.5 eV, 3.3 at 5.6 eV and 5.3 at 6.5 eV.", "The remaining notes are on the crystal's structure and ground state.", "Its volume ends 8% smaller than in the measured structure from which it began. The calculation leaves out thermal and zero-point expansion."]}, "run_times": {"this_property": ["HSE06 single point with band energies (54 atoms, 18 k-points, bands at 7 k-points): 39 s on 32 vCPUs (AMD EPYC).", "r²SCAN+rVV10 single point with independent-particle optics (54 atoms, 32 k-points, 250 bands, k·p interpolation between the k-points): 46 s on 16 vCPUs (AMD EPYC).", "r²SCAN+rVV10 single point with independent-particle optics (54 atoms, 32 k-points, 1 k-point for the optics, 88 empty bands): 35 s on 16 vCPUs (AMD EPYC).", "Together these used 42 vCPU-minutes."]}}